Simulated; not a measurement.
{"formula": "ZnSnO3", "space_group": "Pnma", "property": "Mössbauer parameters", "of": {"nucleus": "119Sn"}, "method": {"name": "r²SCAN", "program": "dft", "known_error": "In our tests its isomer shifts missed 27 measured ones by 0.12 mm/s on average, and its splittings were typically a quarter off, and too large for tin(II)."}, "notes": ["The parameters are for atoms at rest. Velocities are for the γ ray of 23.87 keV. The splitting has the sign of eQVzz, for the excited level's tabulated quadrupole moment Q of −132 mb (Stone, IAEA, INDC(NDS)-0833, 2021).", "The isomer shift is against CaSnO₃ or SnO₂, from the density at the nucleus by a straight line that is fitted to the measured shifts of 27 sites. How well it ranks similar crystals hasn't been tested.", "Spin–orbit coupling is left out, which can move the gradients at and beside Sn. In our tests it moved some heavy elements' by next to nothing, and Bi's in Bi₂Se₃ by over half.", "The remaining notes are on the crystal's structure and ground state.", "The gap of an oxide of Zn, Cd, In or tetravalent Sn in r²SCAN is often half the real one."], "caution": "The crystal's structure or ground state is in some doubt; see the notes after the results.", "structure": {"cell": {"a": 5.323, "b": 7.809, "c": 5.292}, "sites": [["Zn", "4c", 0.0293, 0.25, 0.4927], ["Sn", "4a", 0, 0, 0], ["O", "4c", 0.4077, 0.25, 0.3735], ["O", "8d", 0.1727, 0.5701, 0.3317]], "relaxed_in": "r²SCAN", "starting_structure": "a calculated one from the Open Quantum Materials Database"}, "values": {"sites": {"Sn": {"isomer_shift_mm_per_s": 0.11, "quadrupole_splitting_mm_per_s": -0.75, "Vzz_1e21_V_per_m2": 8.72, "asymmetry": 0.47, "Vzz_axis": "at 79° to its shortest bond (to O)"}}}, "ground_state": {"method": "r²SCAN", "program": "dft", "energy_above_hull_meV_per_atom": 73, "magnetic_order": "none"}, "notes_on_the_results": {"notes": ["By Löwdin's projections, Sn's valence shell holds 0.84 s and 1.53 p electrons, of which the p orbital along the axis of Vzz holds 0.50 electrons, and the two across it 0.52 each on average. These counts move charge from anions to cations, so they compare only between sites with like neighbours, and to about 0.03 electron. In our tests an imbalance of under 0.2 electron followed the gradient poorly. In a few test crystals an s electron was worth about +3.6 mm/s of shift, and a p electron −0.4.", "The remaining notes are on the crystal's structure and ground state.", "Another structure of this formula, one from the Materials Project in space group R3c, lies 41 meV per atom below the crystal."]}, "run_times": {"this_property": ["r²SCAN single point with electric field gradients (20 atoms, 200 k-points): 20 s on 4 vCPUs (AMD EPYC).", "r²SCAN single point (20 atoms, 200 k-points): 32 s on 4 vCPUs (AMD EPYC).", "Together these used 3.5 vCPU-minutes."]}}